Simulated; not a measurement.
{"formula": "TiNi4Pt7", "space_group": "P-1", "property": "Bader charges", "method": {"name": "r²SCAN, with Bader's analysis of the density", "program": "our DFT code", "known_error": "In our tests on over 100 crystals, our DFT code's and VASP's mean charges of an element differed by 0.01 e in the median, and by about 0.3 e at most, in perchlorates, where our DFT code's match a calculation with all the electrons."}, "notes": ["Sites are numbered by element in the order of the structure's list, and are given only where an element's atoms differ by 0.05 e or more.", "A Bader charge is not an oxidation state: in a salt it's usually smaller, and in an alloy it also counts how the atoms share the space.", "Our own script averages the atoms' charges, and gives any maximum of the density on a bond between two like atoms of a non-metal or metalloid to those atoms.", "Electrons between the atoms, as in an electride, count as an atom's unless the density has a maximum there.", "The values leave out spin–orbit coupling.", "The remaining notes are on the crystal's structure and ground state.", "r²SCAN can give a metal moments that are too large, or that the real one lacks, and can choose the wrong order."], "structure": {"cell": {"a": 4.73, "b": 5.378, "c": 7.106, "alpha": 77.36, "beta": 71.15, "gamma": 88.88}, "sites": [["Ti", "1a", 0, 0, 0], ["Ni", "2i", 0.1695, 0.4161, 0.3354], ["Ni", "2i", 0.3453, 0.8336, 0.6644], ["Pt", "1c", 0, 0.5, 0], ["Pt", "2i", 0.1627, 0.9175, 0.341], ["Pt", "2i", 0.3206, 0.3324, 0.6651], ["Pt", "2i", 0.4897, 0.7488, 1.0002]], "relaxed_in": "r²SCAN", "starting_structure": "a calculated one from the Alexandria database"}, "values": {"mean_charges_e": {"Ti": 1.66, "Ni": 0.37, "Pt": -0.45}, "charges_of_unlike_sites_e": {"Ni1": 0.42, "Ni2": 0.31, "Pt1": -0.49, "Pt2": -0.41, "Pt3": -0.46, "Pt4": -0.45}, "mean_basin_volumes_Å3": {"Ti": 8.6, "Ni": 10.5, "Pt": 16.6}}, "ground_state": {"method": "r²SCAN", "program": "our DFT code", "energy_above_hull_meV_per_atom": 89, "magnetic_order": "ferromagnetic"}, "run_times": {"this_property": ["Our DFT code, r²SCAN single point with Bader charges (12 atoms, 540 k-points, spin-polarised): 2.6 min on 16 vCPUs (Intel Xeon)."]}}